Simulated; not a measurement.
{"step": "SiI2N(CH3)2* → N(CH3)2* + SiI2*", "face": "ZrSi₂(021)", "about": "Part of a network of reactions for the thermal atomic layer deposition of ZrSi2 on itself. The slab was cut from the crystal at rev-vdW-DF2's lattice (a = 3.698, b = 14.789, c = 3.674 Å), and is 8.9 Å thick, with its lowest 56% of atoms held and Si outermost. In rev-vdW-DF2 it had the lowest surface energy, by only 2.8%, of 36 endings of 9 low-index faces that aren't polar, each in its smallest cell, at chemical potentials midway between those of the film's equilibria with its two neighbouring solids. In rev-vdW-DF2's tests of this slab with Cl, CO and an adatom, a finer k-mesh than the energies' moved an energy of adsorption by up to 0.02 eV (1.3%), a wider cell (where the site was the same) by 0.03 eV (2.3%), and more held layers by 0.10 eV (7.1%), where the percentages are of those energies' mean size. By rev-vdW-DF2's static energies this ending would take up more Si even at the film's Si-poor limit, so a lone fragment here binds to a face that would probably be partly covered.", "method": "Plane-wave PAW DFT in our DFT code. rev-vdW-DF2 made the structures and vibrations, from starts that learned potentials proposed, and r²SCAN+rVV10, optB88-vdW and RPBE are single points on those structures. optB88-vdW is close kin to rev-vdW-DF2, so their agreement shows little, and RPBE has no dispersion, so it binds large fragments too weakly. A star marks what is adsorbed. Each fragment is alone in its cell on a clean face, where a film that grows is crowded and rough. Energies are electronic, with no zero-point energy unless they say so. The slab is Zr18Si36, with its lowest 30 atoms held, in a cell of 0.92 nm² by 25 Å, with a dipole correction. Its k-mesh is 2×2 shifted for structures and 3×3 for energies, which are extrapolated from a Gaussian smearing of 0.2 eV. Each energy had a search for lower electronic states. rev-vdW-DF2's also tested for a magnet, and the other methods have spin only where it found one. Wavenumbers are with the slab held still, so by the reduced mass the stretch of a bond to one of its atoms is too low, by up to about half where that atom is much the lighter. Reactants and products are each at their lowest found, and apart, from runs that aren't among those timed here. Atoms count as bonded within 1.22 times the sum of their covalent radii plus 0.1 Å, and hollows of different stacking aren't told apart.", "search": "The learned potential PET-MAD began 18 scans and 40 guesses with the bonds half made, and refined the lowest, which it also tried at 24 other places. Another learned potential climbed from 32 copies of the lowest tops. DFT tried 2 of the lowest paths, and a lower one may exist. Moves between sites and conformers are taken to be faster than the step. One calculator jumped between all these structures, which is the likely cause of any warning on its trajectory's energy.", "known_errors": ["Against 15 barriers of small molecules on Ru, Rh, Ir and NiAl, derived from measurements (three are those of functionals that match molecular beams, one of them RPBE), the mean absolute error was 0.41 eV (46% of the mean size) in rev-vdW-DF2, 0.50 (55%) in r²SCAN+rVV10, 0.35 (39%) in optB88-vdW and 0.16 (18%) in RPBE. On average rev-vdW-DF2 put the 7 from the gas 0.56 eV (77%) too low, the 5 splittings on the surface 0.29 eV (31%) too low and the 3 recombinations 0.28 eV (22%) too high. In rev-vdW-DF2, 29 differences between them of over 0.2 eV (0.87 on average) were 58% off, and 86% had the right sign. So rev-vdW-DF2 missed our pass mark (0.2 eV and 25%, with differences under 50% off and 85% right in sign). RPBE met it. Trends between faces are barely tested. No measured case had a halogen, a precursor or a large ligand, or was on Mo or a silicide.", "A random 162 steps were searched again on PET-MAD alone, about three times as hard and from another seed. In rev-vdW-DF2 its top was over 0.1 eV lower (about 14% of a typical barrier) in 24, and that much higher in 11. Only 10 of the lower ones were converged saddles that lead to the products, and those were at most 0.5 eV lower.", "As a test of the program alone, VASP made r²SCAN+rVV10 single points on the same structures for 1099 steps of smaller fragments without spin. Its barriers differed from our DFT code's by a mean 0.004 eV (0.6% of their mean size), and by at most 0.03."], "outcome": "The top is a saddle that was converged on DFT's forces, with a negative curvature along its mode. DFT relaxations from its two sides gave the structures before and after it. Those could stop at 0.05 eV/Å, so either may be a shelf and no true minimum.", "top_above_the_reactants_eV": {"rev-vdW-DF2": 0.38, "r²SCAN+rVV10": 0.41, "optB88-vdW": 0.38, "RPBE": 0.35, "range": "0.06 eV, 16% of their mean size (0.03 eV without RPBE)"}, "reaction_energy_eV": {"rev-vdW-DF2": -0.55, "r²SCAN+rVV10": -0.63, "optB88-vdW": -0.54, "RPBE": -0.74, "range": "0.20 eV, 33% of their mean size (0.09 eV without RPBE)", "signs": "agree"}, "rates": {"about": "By transition-state theory, at kT/h over the highest in free energy of the top and the two sides, with no tunnelling, diffusion or count of equivalent paths. Where two fragments meet, a constant is per site, and is to be multiplied by both coverages. The adsorbate's atoms vibrate harmonically on a rigid slab, with imaginary modes and those under 50 cm⁻¹ raised to that, which understates the entropy of what is loosely bound.", "°C": [200, 300, 400], "forward": {"rev-vdW-DF2_zero_point_change_to_the_top_eV": -0.04, "rev-vdW-DF2_prefactor_over_the_top_at_300_°C_per_s": "7.5e+12", "log10_rate_constant_per_s": {"rev-vdW-DF2": [9.2, 9.9, 10.3], "r²SCAN+rVV10": [8.9, 9.6, 10.1], "optB88-vdW": [9.2, 9.9, 10.4], "RPBE": [9.6, 10.2, 10.6], "range": [0.7, 0.6, 0.5], "range_without_RPBE": [0.3, 0.3, 0.3]}}, "backward": {"rev-vdW-DF2_zero_point_change_to_the_top_eV": -0.03, "rev-vdW-DF2_prefactor_over_the_top_at_300_°C_per_s": "5.2e+12", "log10_rate_constant_per_s": {"rev-vdW-DF2": [3.0, 4.8, 6.0], "r²SCAN+rVV10": [1.9, 3.8, 5.2], "optB88-vdW": [3.3, 4.9, 6.1], "RPBE": [1.4, 3.4, 4.8], "range": [1.9, 1.5, 1.3], "range_without_RPBE": [1.4, 1.1, 0.9]}}}, "in_rev-vdW-DF2": {"apart": {"SiI2N(CH3)2*": "N to 1 Si; Si to 1 Si and 1 Zr; I to 1 Si and 1 Zr", "N(CH3)2*": "N to 1 Si and 1 Zr", "SiI2*": "Si to 2 Si and 1 Zr; I to 1 Zr"}, "along_the_path": {"before": {"eV_against_the_top_on_the_structures_mesh": -0.36, "parting_N5–Si10_Å": 1.9, "bonded": "N to 1 Si; Si to 1 Si and 1 Zr; I to 1 Si and 1 Zr"}, "top": {"eV_against_the_top_on_the_structures_mesh": 0.0, "parting_N5–Si10_Å": 2.62, "bonded": "N to 1 Si; Si to 1 Si and 2 Zr; I to 1 Si and 1 Zr"}, "after": {"eV_against_the_top_on_the_structures_mesh": -0.11, "parting_N5–Si10_Å": 3.59, "bonded": "N to 1 Si; Si to 1 Si and 2 Zr; I to 1 Si and 1 Zr"}}, "at_the_top": {"bonds_to_the_slab_Å": {"N5–Si(s)": [1.84], "Si10–Si(s)": [2.48], "Si10–Zr(s)": [2.61, 3.35], "I12–Si(s)": [2.69], "I12–Zr(s)": [3.08]}, "own_bonds_Å": {"C1–N5": 1.47, "N5–C6": 1.47, "Si10–I11": 2.52, "Si10–I12": 2.81}, "bader_charge_e": -1.02, "bader_charges_e": {"C1": 0.31, "N5": -1.34, "C6": 0.3, "Si10": 0.46, "I11": -0.42, "I12": -0.35}, "work_function_eV": {"clean": 4.95, "with_it": 4.28}, "d_band_centre_of_the_bonded_atoms_when_clean_eV": 1.31, "largest_move_of_a_slab_atom_Å": 0.37, "wavenumbers_cm-1": "107i 27 35 56 61 87 89 102 139 167 201 237 260 268 284 329 368 499 892 1020 1061 1108 1122 1201 1379 1404 1407 1422 1425 1441 2866 2876 2936 2950 2972 2988", "structure_Å": "C1 0.00 0.00 2.19; H2 -0.24 -0.95 1.69; H3 -0.44 -0.02 3.20; H4 1.10 0.06 2.29; N5 -0.55 1.13 1.44; C6 -0.22 2.39 2.12; H7 0.87 2.60 2.09; H8 -0.73 3.23 1.63; H9 -0.54 2.34 3.17; Si10 -3.12 1.56 1.11; I11 -3.76 2.15 3.48; I12 -3.43 -1.19 1.60; Si(s) -0.33 1.12 -0.39; Zr(s) -2.61 2.70 -1.18; Zr(s) -4.68 -0.41 -1.12; Si(s) -5.28 2.18 0.04; Si(s) -2.33 -1.98 -0.73"}}, "run_times": ["a search for a fragment's poses with the learned potential PET-MAD (66 atoms): 372 s on 16 vCPUs (AMD EPYC).", "a search for a step's saddles with the learned potential PET-MAD (66 atoms): 1,120 s on 16 vCPUs (AMD EPYC).", "rev-vdW-DF2 search for a saddle and its ends in our DFT code, with the learned potential PET-MAD choosing the steps (66 atoms): 426 s on 16 vCPUs (Intel Xeon).", "rev-vdW-DF2 relaxation of a slab in our DFT code (54 atoms): 18 s on 16 vCPUs (AMD EPYC).", "rev-vdW-DF2 single point on a slab in our DFT code, with a search for lower electronic states, 3 runs (54 to 66 atoms): 11 to 183 s each on 16 vCPUs (AMD EPYC, Intel Xeon).", "r²SCAN+rVV10 single point on a slab in our DFT code, with a search for lower electronic states, 2 runs (54 to 66 atoms): 95 to 105 s each on 16 vCPUs (Intel Xeon).", "optB88-vdW single point on a slab in our DFT code, with a search for lower electronic states, 2 runs (54 to 66 atoms): 38 to 50 s each on 16 vCPUs (AMD EPYC, Intel Xeon).", "RPBE single point on a slab in our DFT code, with a search for lower electronic states, 2 runs (54 to 66 atoms): 16 to 22 s each on 16 vCPUs (AMD EPYC).", "searches for saddles and their ends with a learned potential, and not DFT (66 atoms): 19 s on one shared H100.", "rev-vdW-DF2 force constants of an adsorbate by finite differences in our DFT code, 2 runs (66 atoms): 376 to 396 s each on 16 vCPUs (Intel Xeon)."]}